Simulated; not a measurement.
{"formula": "Tl3Ca2SbO6", "space_group": "C2/m", "property": "relaxed structure and formation energy", "method": {"name": "r²SCAN", "program": "our DFT code", "known_error": "On oxides and halides in our tests, it missed measured formation enthalpies by 0.07 eV per atom and volumes by 1% on average. Its competing phases and elements may have used any of our builds. Put on one zero, their energies agreed within 0.13 meV per atom in nine of ten, but about one magnetic run in fifty ended in another state."}, "notes": ["A learned potential took the relaxation's first steps, and DFT finished it. No distortion of lower symmetry was looked for, except any that an order of spins or orbitals brings, so the crystal may be unstable against one.", "The values with spin–orbit coupling rest on a further run, with no atom moved. All the others leave it out. In our tests on six compounds, our DFT code and VASP differed by 0.01 eV per atom on average in the coupling's effect on the formation energy.", "The hull is built from a list of measured and predicted phases of these elements, in the same method. Most of those were relaxed by a learned potential and then loosely by DFT, which in a few left the potential's cell as it was.", "Without spin–orbit coupling, which lowers free atoms of Tl, Pb, Bi and Po, the cohesive energy is too high.", "A label such as Tl1 counts that element's sites, in the structure's order.", "The formation energy is relative to hcp Tl, fcc Ca, rhombohedral Sb and O₂ molecules.", "Our list of phases has no other structure of this formula, so none was compared.", "The gap in r²SCAN is typically 20 to 30% too narrow, by our tests.", "With spin–orbit coupling a gap in r²SCAN is usually too narrow, so it needn't be nearer the real one than the gap without."], "values": {"formation_energy_eV_per_atom": -1.82, "energy_above_hull_meV_per_atom": 55, "cohesive_energy_eV_per_atom": 4.32, "band_gap_eV": 1.37, "gap_is_direct": false, "least_direct_gap_eV": 1.82, "density_g_per_cm3": 7.84, "volume_Å3_per_atom": 16.08, "magnetic_order": "none", "formation_energy_with_spin_orbit_eV_per_atom": -1.78, "band_gap_with_spin_orbit_eV": 1.24, "least_direct_gap_with_spin_orbit_eV": 1.7, "dimensions_of_bonding": 3, "is_polar": false, "nearest_neighbours_Å": {"Sb–O": 2.01, "Ca–O": 2.35, "Tl–O": 2.74}, "neighbours": {"Tl1": "6 O (4 at 2.83 and 2 at 2.97 Å) and 6 Tl (2 at 3.41 and 4 at 3.42 Å)", "Tl2": "6 O (2 at 2.74, 2 at 2.79 and 2 at 3.11 Å) and 6 Tl (3 at 3.41, 2 at 3.42 and 1 at 3.43 Å)", "Ca": "6 O (2 at 2.35, 2 at 2.39 and 2 at 2.45 Å) [CaO₆ octahedron, angles 71 to 102°]", "Sb": "6 O (4 at 2.01 and 2 at 2.06 Å) [SbO₆ octahedron, angles 87 to 93°]", "O1": "1 Sb at 2.06 Å, 2 Ca at 2.45 Å and 3 Tl (2 at 2.74 and 1 at 2.97 Å)", "O2": "1 Sb at 2.01 Å, 2 Ca at 2.35 and 2.39 Å and 3 Tl (1 at 2.79, 1 at 2.83 and 1 at 3.11 Å)"}, "shortest_distances_of_other_pairs_Å": {"Ca–Sb": 3.41, "Ca–Ca": 3.41, "Tl–Ca": 3.72, "Tl–Sb": 3.73}, "lowest_mixture_of_other_formulas": [{"formula": "Tl2CaO2", "space_group": "R-3m", "share_of_atoms": 0.476, "formation_energy_eV_per_atom": -1.706, "structure_is_by_analogy": true}, {"formula": "Ca2Sb2O7", "space_group": "Imma", "share_of_atoms": 0.393, "formation_energy_eV_per_atom": -2.36, "structure_is_from": "the Materials Project"}, {"formula": "Tl5SbO5", "space_group": "Cmc2_1", "share_of_atoms": 0.131, "formation_energy_eV_per_atom": -1.041, "structure_is_from": "the Materials Project"}], "energy_above_that_mixture_meV_per_atom": 55}, "structure": {"cell": {"a": 5.921, "b": 10.241, "c": 6.625, "beta": 106.06}, "sites": [["Tl", "2a", 0, 0, 0], ["Tl", "4g", 0, 0.3327, 0], ["Ca", "4h", 0, 0.1674, 0.5], ["Sb", "2d", 0, 0.5, 0.5], ["O", "4i", 0.2743, 0, 0.6873], ["O", "8j", 0.2001, 0.3577, 0.6666]], "relaxed_in": "r²SCAN", "before_relaxation": {"source": "a calculated one from the Alexandria database", "space_group": "C2/m", "cell": {"a": 5.993, "b": 10.367, "c": 6.704, "beta": 106.05}, "sites": [["Tl", "2a", 0, 0, 0], ["Tl", "4g", 0, 0.3331, 0], ["Ca", "4h", 0, 0.1676, 0.5], ["Sb", "2d", 0, 0.5, 0.5], ["O", "4i", 0.2727, 0, 0.6864], ["O", "8j", 0.2005, 0.3571, 0.6664]]}}, "notes_on_the_results": {"notes": ["Through its 6 O, each Tl shares edges with 6 Tl, 4 Ca and 2 Sb, and corners with 4 Ca and 2 Sb. Through its 6 O, Ca shares edges with 6 Tl, 3 Ca and 3 Sb, and corners with 6 Tl. Through its 6 O, Sb shares edges with 6 Tl and 6 Ca, and corners with 6 Tl.", "No moments survive from a start with parallel spins.", "The band gap is indirect, from a point near k = (0, 0.48, 0.5) to the zone-boundary point k = (0, 1, 0). The least direct gap lies at a point near k = (0, 0.86, 0). Here k is in the reciprocal axes of the conventional cell."]}, "run_times": {"relaxation_and_ground_state": ["The learned potential PET-MAD, first guess at the structure, which DFT may not use (12 atoms): 11 s on 4 vCPUs (AMD EPYC).", "Our DFT code, r²SCAN single point, 2 runs (12 atoms): 9 s (32 k-points) and 14 s (48 k-points, spin-polarised) on 4 vCPUs (Intel Xeon).", "Our DFT code, r²SCAN relaxation (12 atoms, 48 k-points, 7 steps): 20 s on 4 vCPUs (Intel Xeon).", "Our DFT code, r²SCAN relaxation (12 atoms, 192 k-points, 2 steps): 10 s on 16 vCPUs (Intel Xeon).", "Our DFT code, r²SCAN single point with band energies (12 atoms, 48 k-points, bands at 119 k-points): 17 s on 16 vCPUs (Intel Xeon).", "Our DFT code, r²SCAN single point with band energies (12 atoms, 48 k-points, bands at 36 k-points): 12 s on 4 vCPUs (Intel Xeon).", "Our DFT code, r²SCAN+SOC single point with band energies, 2 runs (12 atoms, 32 k-points): 10 s (bands at 11 k-points) and 19 s (with a search for the band edges over many further k-points) on 16 vCPUs (Intel Xeon).", "Together these used 19 vCPU-minutes."]}}